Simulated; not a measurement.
{"formula": "Ba2LaZn2TaO8", "space_group": "P4/mmm", "property": "band gap under pressure", "method": {"name": "r²SCAN, from cells of slightly less and more volume with the shape and atoms relaxed, at 0 K", "program": "dft", "known_error": "In our tests of r²SCAN on nine mostly stiff crystals without moments, the gap's dE/d ln V was on average 1.0 eV from the measured one and its dE/dP 7 meV per GPa, though a soft crystal's error per GPa can be many times that."}, "notes": ["The slopes leave out spin–orbit coupling, which can change them.", "The remaining notes are on the crystal's structure and ground state.", "The gap of an oxide of Zn, Cd, In or tetravalent Sn in r²SCAN is often half the real one."], "caution": "Some of these results are doubtful; see the notes after them.", "structure": {"cell": {"a": 4.037, "c": 11.829}, "sites": [["Ba", "2g", 0, 0, 0.3032], ["La", "1a", 0, 0, 0], ["Zn", "2h", 0.5, 0.5, 0.1579], ["Ta", "1d", 0.5, 0.5, 0.5], ["O", "2e", 0, 0.5, 0.5], ["O", "2h", 0.5, 0.5, 0.3351], ["O", "4i", 0, 0.5, 0.1316]], "relaxed_in": "r²SCAN", "starting_structure": "a calculated one from the Open Quantum Materials Database"}, "values": {"gap_slope_with_pressure_meV_per_GPa": -30.2, "gap_slope_with_log_volume_eV": 4.4, "least_direct_gap_slope_with_log_volume_eV": 0.43, "hydrostatic_bulk_modulus_GPa": 146}, "ground_state": {"method": "r²SCAN", "program": "dft", "energy_above_hull_meV_per_atom": 30, "band_gap_eV": 0.27, "band_gap_with_spin_orbit_eV": 0.26, "magnetic_order": "none"}, "notes_on_the_results": {"notes": ["With 1% less and more volume (steps of 0.01 in ln V), and the shape and atoms relaxed, the pressure changes by +1.49 and −1.43 GPa, which is a bulk modulus of 146 GPa. Each 1% of volume changes a by 0.27% and c by 0.47%.", "The r²SCAN gap changes by −44 meV when squeezed and by +44 meV when stretched, so dE/d ln V is 4.40 eV and dE/dP is −30.2 meV per GPa.", "The least direct gap changes by −4 meV when squeezed and by +5 meV when stretched, so its dE/d ln V is 0.43 eV and its dE/dP is −3.0 meV per GPa.", "A slope of under 1 eV in the volume is within the method's error, so even its sign is unsure."]}, "run_times": {"this_property": ["r²SCAN relaxation in a fixed cell, 5 runs (14 atoms, 196 k-points): from 7 s (1 step) to 14 s (6 steps) on 16 vCPUs (AMD EPYC), summing to 54 s.", "r²SCAN single point with band energies, 3 runs (14 atoms, 128 k-points, bands at 86 k-points): 7 to 9 s each on 16 vCPUs (AMD EPYC), summing to 25 s.", "Together these used 21 vCPU-minutes."]}}